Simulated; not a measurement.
{"formula": "Cd4TeSe3", "space_group": "R3m", "property": "lattice thermal conductivity", "of": {"temperature_K": 600}, "method": {"name": "the phonons' Boltzmann equation with three-phonon, four-phonon and isotope scattering, and wave-like tunnelling between branches, on forces from r²SCAN+rVV10", "program": "The DFT code, phono3py 4.13 and FourPhonon 1.3, with our own scripts for the force constants", "known_error": "In our tests near 300 K, some in PBEsol, crystals that were too anharmonic for this method or had imaginary modes came out at 0.3 to 4 times the measured value."}, "notes": ["Te and Se are ordered here on sites with like surroundings, over which a real sample may mix them at random. The conductivity is the ordered model's. Scattering by disorder is left out, so the disordered alloy's may be several times lower, above all where it mixes unlike masses.", "An element's sites are numbered in the order in which the structure lists them.", "Wavevectors q are in the reciprocal axes of the conventional cell.", "The values leave out spin–orbit coupling.", "The remaining notes are on the crystal's structure and ground state.", "The ground state's two gaps alone don't show whether spin–orbit coupling has inverted the bands.", "With spin–orbit coupling a gap in r²SCAN+rVV10 is usually too narrow, unless the bands are inverted, so it needn't be nearer the real one than the gap without."], "caution": "Some of these results are doubtful; see the notes after them.", "values": {"conductivity_W_per_m_K": null}, "structure": {"cell": {"a": 4.388, "c": 42.991}, "sites": [["Cd", "3a", 0, 0, 0], ["Cd", "3a", 0, 0, 0.2419], ["Cd", "3a", 0, 0, 0.4943], ["Cd", "3a", 0, 0, 0.747], ["Te", "3a", 0, 0, 0.3074], ["Se", "3a", 0, 0, 0.0612], ["Se", "3a", 0, 0, 0.5559], ["Se", "3a", 0, 0, 0.8085]], "relaxed_in": "r²SCAN+rVV10", "starting_structure": "a calculated one from the Alexandria database"}, "ground_state": {"method": "r²SCAN+rVV10", "program": "dft", "energy_above_hull_meV_per_atom": 14, "magnetic_order": "none"}, "notes_on_the_results": {"notes": ["The conductivity isn't settled, since in displacements as large as thermal motion's at 600 K the cubic forces are 34.5% of the harmonic ones, and we trust force constants of the lattice at rest only up to 30%. Its phonons' widths are on average 7.6% of their frequencies. The fitted force constants give no imaginary phonon.", "The solution itself came to 1.42 W/(m K), as a mean over directions. That and the figures below may be far off, and count as no values. In our tests, crystals that were too anharmonic mostly came out at 0.4 to 0.9 times their measured conductivities, but CuI at 4 times. The force constants were fitted to the forces in 170 randomly displaced supercells, with Born charges found by perturbation theory with r²SCAN.", "By direction, the solution came to 1.44 W/(m K) in the plane of a and b, and 1.38 along c.", "The heat capacity is 1.38 MJ/(m³ K). In displacements as large as classical thermal motion's, the cubic forces are 35% of the harmonic ones. The strongest bonds set that figure, which says little of a loosely held atom. Over all the modes, most of which carry little heat, the phonons' widths are on average 7.6% of their frequencies, and would be 4.4% without four-phonon scattering. Four-phonon collisions make 45% of the scattering of those that carry the heat.", "Half of the heat is carried by phonons below 27 cm⁻¹, and nine tenths below 82, in a spectrum that reaches 201 and whose widest gap runs from 136 to 147. Half is carried by free paths of over 27 nm, in modes that hold 1.2% of the heat capacity. Half is carried by phonons that are faster than 1.6 km/s, and half by those that live longer than 14 ps. These medians follow whichever modes still carry the heat, so more scattering can raise them.", "By frequency, in steps of 10 cm⁻¹ from zero, the shares of the heat are 9, 22, 26, 12, 10, 5, 3, 2, 2 and 3%, with 5% above 100. By branch, counted from the lowest at each wavevector, the first 6 carry 22, 25, 7, 9, 3 and 3%, and the other 18 together 31%.", "These are the 8 modes with the largest shares of the heat on this mesh of 1,521 wavevectors, each with its number of equivalent wavevectors, its frequency, speed and lifetime, and their joint share: branch 2 at q = (1/13, 0, 0), ×6, 11 cm⁻¹, 1.6 km/s, 84 ps, 2.6%; branch 1 at q = (1/13, 0, 0), ×6, 10 cm⁻¹, 1.6 km/s, 80 ps, 2.5%; branch 4 at q = (1/13, 0, 0), ×6, 25 cm⁻¹, 3.5 km/s, 15 ps, 2.3%; branch 3 at q = (0, 0, 1/3), ×2, 10 cm⁻¹, 3.9 km/s, 130 ps, 2.3%; branch 2 at q = (1/13, 0, 2/3), ×6, 15 cm⁻¹, 2.4 km/s, 50 ps, 2.2%; branch 2 at q = (0, 1/13, 1/3), ×6, 13 cm⁻¹, 1.7 km/s, 64 ps, 1.8%; branch 2 at q = (1/13, 0, 1/3), ×6, 10 cm⁻¹, 1.4 km/s, 86 ps, 1.8%; branch 1 at q = (0, 1/13, 1/3), ×6, 12 cm⁻¹, 1.6 km/s, 62 ps, 1.7%. The modes nearest Γ also stand for the longer waves that the mesh misses, so their shares, and those of the lowest frequencies, depend on the mesh. The four-phonon rates are sampled at random, so the lifetime and share of a mode that is scattered mostly that way can be far off.", "It would be 120% higher without four-phonon scattering, the same with one isotope of each element, and 1% lower by relaxation times, which treat every collision as resisting the flow. The rise without four-phonon scattering is more than those collisions' share suggests, partly since it rests on modes with little other scattering, which are sampled coarsely. Tunnelling between modes gives 11% of it, or 0.15 W/(m K), which is left out of the shares of the heat above. Our own correction for the longest sound waves, which phono3py's mesh samples poorly, gives 6% of the conductivity. In grains of 100 nm, whose walls scatter every phonon, it is 1.08 W/(m K), or 76% as much. Of the heat in those grains, tunnelling aside, half is carried below 33 cm⁻¹ and nine tenths below 93, and the lowest three branches carry 45%. With the bulk crystal's tunnelling, the conductivity within such a grain is 1.14 W/(m K) along a, 1.14 along b and 0.96 along c. Tunnelling isn't calculated again for the mean values without four-phonon scattering, with one isotope of each element and in grains, but is held at 0.15 W/(m K).", "By the fitted force constants, the lowest optical mode at Γ is 23 cm⁻¹, moving the atoms mostly perpendicular to c, with 56% of its kinetic energy on Cd (29% on Cd1 and 16% on Cd2), 28% on Te and 16% on Se; and the lowest mode of the waves that double the cell, at q = (0, 0, 3/2), is 15 cm⁻¹, moving the atoms mostly perpendicular to c, with 56% of its kinetic energy on Cd (23% on Cd4 and 19% on Cd1), 25% on Se (15% on Se1) and 19% on Te. Under 40 cm⁻¹ the fit can be off by tens of cm⁻¹, and can hide a weak instability.", "At 600 K its phonons are strongly damped. Heat then also shifts their frequencies, which is left out, and can change the value by a third or more.", "A separate calculation of its harmonic spectrum, by frozen waves, found no imaginary mode at its own wavevectors.", "The remaining notes are on the crystal's structure and ground state.", "Another structure of this formula, one from the Materials Project in space group Pmm2, lies 6 meV per atom below the crystal.", "In r²SCAN+rVV10, a gap as narrow as this crystal's is often half the real one, or less."]}, "run_times": {"this_property": ["Drawing of randomly displaced supercells: 1 s on 4 vCPUs (AMD EPYC).", "r²SCAN+rVV10 single point, 174 runs: from 21 s (32 atoms, 18 k-points) to 57 s (40 atoms, 48 k-points) on 16 vCPUs (AMD EPYC), summing to 1.8 h.", "r²SCAN DFPT permittivity and Born charges with their ground state (8 atoms, 196 k-points, further k-points of its own for the field's response): 56 s on 16 vCPUs (AMD EPYC).", "phono3py and FourPhonon, phonon Boltzmann transport with three-phonon scattering and randomly sampled four-phonon processes, after a fit of force constants to given forces (8 atoms, 1,521 three-phonon q-points): 3.0 min on 16 vCPUs (AMD EPYC).", "Together these used 29 vCPU-hours."]}}